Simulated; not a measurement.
{"formula": "RbCe2Cl6", "space_group": "C2/c", "property": "electric field gradients and quadrupole couplings", "method": {"name": "r²SCAN+U (U = 1 eV on Ce)", "program": "dft", "known_error": "In our tests on 74 crystals, none a known magnet or with a U, 83 quadrupole couplings lay typically 10% from the measured ones, but small ones can be far off, and in four salts with nearly degenerate d orbitals Fe's Mössbauer splittings were mostly 1.6 to 3 times too large."}, "notes": ["The gradients are for atoms at rest. Vzz is the tensor's principal value of largest size. A coupling is the size of eQVzz/h, for the isotope's tabulated quadrupole moment Q (Stone, IAEA, INDC(NDS)-0833, 2021). A site's number counts its element's sites in the structure's order.", "Spin–orbit coupling is left out, which can move the gradients at and beside Ce. In our tests it moved some heavy elements' by next to nothing, and Bi's in Bi₂Se₃ by over half.", "The remaining notes are on the crystal's structure and ground state.", "In our tests on UO₂, CeO₂ and CeF₃, the gap in r²SCAN+U was about 1 to 3 eV too narrow (against the measured gaps in Chen and Kaltsoyannis, J. Phys. Chem. C 126, 11426, 2022; Lukens et al., Chemical Science, 2023; and Itoh et al., Journal of Luminescence, 2009).", "r²SCAN+U can choose the wrong magnetic order, or give one to a crystal that really has none."], "caution": "Some of these results are doubtful; see the notes after them.", "structure": {"cell": {"a": 17.839, "b": 8.968, "c": 8, "beta": 103.08}, "sites": [["Rb", "4e", 0, 0.1773, 0.25], ["Ce", "8f", 0.2418, 0.0044, 0.871], ["Cl", "8f", 0.1216, 0.0009, 0.0603], ["Cl", "8f", 0.1754, 0.3143, 0.3397], ["Cl", "8f", 0.1764, 0.3174, 0.8353]], "relaxed_in": "r²SCAN+U (U = 1 eV on Ce)", "starting_structure": "a guess, made by putting other elements into another crystal's structure, and relaxing or resizing it with learned potentials"}, "values": {"sites": {"Rb": {"Vzz_1e21_V_per_m2": -4.57, "asymmetry": 0.33, "isotope": "87Rb", "quadrupole_coupling_size_MHz": 14.8, "highest_NQR_line_MHz": 7.52}, "Ce": {"Vzz_1e21_V_per_m2": null}, "Cl1": {"Vzz_1e21_V_per_m2": -5.13, "asymmetry": 0.14, "isotope": "35Cl", "quadrupole_coupling_size_MHz": 10.1, "highest_NQR_line_MHz": 5.09}, "Cl2": {"Vzz_1e21_V_per_m2": 1.84, "asymmetry": 0.6, "isotope": "35Cl", "quadrupole_coupling_size_MHz": 3.64, "highest_NQR_line_MHz": 1.93}, "Cl3": {"Vzz_1e21_V_per_m2": -2.02, "asymmetry": 0.55, "isotope": "35Cl", "quadrupole_coupling_size_MHz": 3.99, "highest_NQR_line_MHz": 2.09}}}, "ground_state": {"method": "r²SCAN+U", "program": "dft", "energy_above_hull_meV_per_atom": 0, "magnetic_order": "ferromagnetic", "kind_of_order_is_decided_in_this_method": false}, "notes_on_the_results": {"notes": ["In 10²¹ V/m², Vzz comes out as −2.31 (asymmetry 0.87) at Ce. That isn't given as a value, since the f shell may be partly filled, and this calculation can't be relied on for which of its orbitals are filled.", "By Löwdin's projections, Cl1's p orbital along the axis of Vzz holds 1.92 electrons, and the two across it 1.83 each on average; Cl2's p orbital along the axis of Vzz holds 1.81 electrons, and the two across it 1.85 each on average; Cl3's p orbital along the axis of Vzz holds 1.87 electrons, and the two across it 1.81 each on average. These counts move charge from anions to cations, so they compare only between sites with like neighbours, and to about 0.03 electron. In our tests an imbalance of under 0.2 electron followed the gradient poorly.", "The gradients are those of the magnetic state, whose order, uneven filling of the orbitals or slight distortion can give a site a gradient or an asymmetry that the structure's symmetry forbids. Where it makes a site's atoms differ, the largest is given. Vzz runs from −5.13 to −4.85 at Cl1, from −2.02 to −1.73 at Cl3 and from −2.31 to −2.01 at Ce. An NQR line leaves out the hyperfine field of that order, which would split it.", "Where the asymmetry is near 1, Vzz's sign and axis say little.", "The remaining notes are on the crystal's structure and ground state.", "The lowest calculated mixture of competing phases rests on the fitted energy of Ce, with which that metal's compounds are usually off by 0.1 eV for each of its atoms, and seldom by over 0.3. Alloys and other metal-rich compounds of Ce are left out in r²SCAN+U, and one of them might lower the mixture.", "The magnetic order is undecided, since an order that lay near or below parallel spins in rougher runs has no final run on this structure.", "A distortion to a lower symmetry strains the crystal by up to 0.5% and shifts atoms by up to 0.06 Å, which is averaged out in the structure that is given.", "The electrons with a U may settle in several states, and this is the lowest that a search found in this cell."]}, "run_times": {"this_property": ["r²SCAN+U single point with electric field gradients (36 atoms, 36 k-points, spin-polarised): 15 min on 16 vCPUs (Intel Xeon).", "r²SCAN+U single point (36 atoms, 36 k-points, spin-polarised): 16 min on 16 vCPUs (Intel Xeon).", "Together these used 8.1 vCPU-hours."]}}